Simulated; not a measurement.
{"formula": "GaSb", "space_group": "F-43m", "property": "Mössbauer parameters", "of": {"nucleus": "121Sb"}, "method": {"name": "r²SCAN+rVV10", "program": "dft", "known_error": "In our tests its isomer shifts missed 16 measured ones by 0.5 mm/s on average, and its quadrupole couplings missed 83 measured ones of various elements, three of them Sb's, by 10% in the median."}, "notes": ["The parameters are for atoms at rest.", "The isomer shift is against InSb, from the density at the nucleus by a straight line that is fitted to measured shifts. In our tests that line put InSb itself at +0.47 mm/s, and not at zero. How well it ranks similar crystals hasn't been tested.", "The values leave out spin–orbit coupling.", "The remaining notes are on the crystal's structure and ground state.", "Without spin–orbit coupling, a narrow gap in r²SCAN+rVV10 of a compound of Sb, Te, Hg or Tl can be too wide as well as too narrow.", "With spin–orbit coupling a gap in r²SCAN+rVV10 is usually too narrow, so it needn't be nearer the real one than the gap without."], "values": {"sites": {"Sb": {"isomer_shift_mm_per_s": 0.76, "quadrupole_coupling_mm_per_s": 0}}}, "structure": {"cell": {"a": 6.104}, "sites": [["Ga", "4a", 0, 0, 0], ["Sb", "4c", 0.25, 0.25, 0.25]], "relaxed_in": "r²SCAN+rVV10", "starting_structure": "a calculated one from the Materials Project"}, "ground_state": {"method": "r²SCAN+rVV10", "program": "dft", "energy_above_hull_meV_per_atom": 0, "magnetic_order": "none"}, "notes_on_the_results": {"notes": ["By Löwdin's projections, Sb's valence shell holds 1.41 s and 3.35 p electrons. These counts move charge from anions to cations, so they compare only between sites with like neighbours, and to about 0.03 electron. In a few test crystals an s electron was worth about −19 mm/s of shift, and a p electron +1."]}, "run_times": {"this_property": ["r²SCAN+rVV10 single point with electric field gradients (2 atoms, 9×9×9 k-mesh): 3 s on 4 vCPUs (AMD EPYC).", "r²SCAN+rVV10 single point (2 atoms, 9×9×9 k-mesh): 2 s on 4 vCPUs (AMD EPYC).", "Together these used 20 vCPU-seconds."]}}